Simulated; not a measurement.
{"formula": "Cu2Ga2Se7Cl8", "space_group": "C2/c", "property": "refractive index and optical absorption", "method": {"name": "r²SCAN+rVV10 by independent particles, moved to HSE06's gap, without excitons, local fields, phonons or spin–orbit coupling", "program": "dft", "known_error": "In our tests on 54 crystals with direct gaps over 1.2 eV, it missed the refractive index measured below the gap by 3% on average, while Abbe numbers were about a quarter too high, and absorption near the edge was often only half the measured."}, "notes": ["Local fields would lower the index and the absorption most for light polarised perpendicular to its layers. In our tests on four layered semiconductors, that index less the one within the layers was 0.2 to 0.6 too high, so a large birefringence may be half the real one, and a small one many times too small or of the wrong sign.", "The onsets share the error of HSE06's gap. In our tests on 80 compounds of Cu or Ag, HSE06 missed the measured gap by 0.35 eV on average, and was usually too narrow.", "Coordinates of k are in the reciprocal axes of the conventional cell.", "The remaining notes are on the crystal's structure and ground state.", "r²SCAN+rVV10 puts Cu's and Ag's filled d levels too high, so such a compound's gap is typically 1 to 2 eV too narrow, and can close."], "values": {"refractive_index_at_long_wavelengths": 2.11, "electronic_permittivity": 4.46, "refractive_index_at_589_nm": 2.25, "refractive_index_at_589_nm_by_polarisation": {"along b": 2.15, "along c": 2.19, "perpendicular to the bc plane": 2.39}, "birefringence_at_long_wavelengths": 0.15, "birefringence_at_589_nm": 0.235, "abbe_number": null, "onset_of_direct_absorption_at_1_per_μm_eV": 2.75, "onset_above_band_gap_eV": 0.07, "onset_of_direct_absorption_at_10_per_μm_eV": 3.31, "direct_absorption_at_589_nm_per_μm": 0, "efficiency_of_an_ideal_solar_cell_0.5_μm_thick_by_direct_absorption_percent": 7.7}, "structure": {"cell": {"a": 9.094, "b": 16.108, "c": 14.353, "beta": 101.56}, "sites": [["Cu", "8f", 0.1374, 0.1069, 0.3722], ["Ga", "8f", 0.0025, 0.3098, 0.4997], ["Se", "4e", 0, 0.9182, 0.25], ["Se", "8f", 0.0586, 0.0102, 0.1362], ["Se", "8f", 0.0805, 0.5045, 0.6964], ["Se", "8f", 0.2465, 0.0972, 0.237], ["Cl", "8f", 0.0048, 0.2345, 0.3705], ["Cl", "8f", 0.0751, 0.2434, 0.6313], ["Cl", "8f", 0.1816, 0.4029, 0.4898], ["Cl", "8f", 0.2136, 0.3691, 0.0163]], "relaxed_in": "r²SCAN+rVV10", "starting_structure": "a calculated one from the Materials Cloud three-dimensional crystals database, as copied in the data set Massive Atomic Diversity"}, "ground_state": {"method": "r²SCAN+rVV10", "program": "dft", "energy_above_hull_meV_per_atom": 0, "magnetic_order": "none"}, "notes_on_the_results": {"notes": ["Every transition is moved up by 0.91 eV, which makes the least direct gap 2.74 eV, as in HSE06. The band gap in HSE06 is 2.68 eV, and without phonons nothing is absorbed between the two.", "The transition across r²SCAN+rVV10's least direct gap, at the zone-boundary point k = (0, 1, 0), is forbidden or nearly so: its Kane energy 2|p|²/m is under 0.01 eV. The first transition at that point whose mean Kane energy is 1 eV or more lies 1.13 eV higher.", "The polarisations' onsets lie close together: their spread, from where one reaches 1 per μm to where all do, is 0.06 eV.", "Up to 10 eV, the mean ε₂, smoothed by 0.1 eV, has 5 peaks, of which the lowest in energy and the most prominent are 1.3 at 3.0 eV, 3.4 at 4.0 eV, 3.4 at 5.2 eV and 5.5 at 9.1 eV.", "The mean index rises by 0.1610 from 656 to 486 nm, for an Abbe number of 7.8, which doesn't count, since the crystal absorbs at or near those wavelengths.", "Sunlight (AM1.5G) offers 4.2 mA/cm² above the band gap of 2.68 eV, of which a film 500 nm thick on a mirror, with no reflection at its front, absorbs 3.5 by direct transitions. With only the radiative loss of a perfect absorber with that gap, a film's efficiency would be 7.7%."]}, "run_times": {"this_property": ["HSE06 single point with band energies (38 atoms, 9 k-points, bands at 7 k-points): 53 s on 32 vCPUs (AMD EPYC).", "r²SCAN+rVV10 single point with independent-particle optics (38 atoms, 18 k-points, 415 bands, k·p interpolation between the k-points): 51 s on 16 vCPUs (AMD EPYC).", "r²SCAN+rVV10 single point with independent-particle optics (38 atoms, 18 k-points, 1 k-point for the optics, 68 empty bands): 72 s on 16 vCPUs (AMD EPYC).", "Together these used 61 vCPU-minutes."]}}